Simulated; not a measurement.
{"formula": "GeSi2H", "space_group": "P-3m1", "property": "refractive index and optical absorption", "method": {"name": "r²SCAN+rVV10 by independent particles, moved to HSE06's gap, without excitons, local fields, phonons or spin–orbit coupling", "program": "dft", "known_error": "In our tests on 54 crystals with direct gaps over 1.2 eV, it missed the refractive index measured below the gap by 3% on average, while Abbe numbers were about a quarter too high, and absorption near the edge was often only half the measured."}, "notes": ["Local fields would lower the index and the absorption most for light polarised perpendicular to its layers. In our tests on four layered semiconductors, that index less the one within the layers was 0.2 to 0.6 too high, so a large birefringence may be half the real one, and a small one many times too small or of the wrong sign.", "The onsets share the error of HSE06's gap. In our tests on 150 semiconductors to which it gave 1 to 4 eV, HSE06 missed the measured gap by 0.3 eV on average, and was up to about 1 eV too narrow in ionic ones."], "caution": "Some of these results are doubtful; see the notes after them.", "values": {"refractive_index_at_long_wavelengths": 2.99, "electronic_permittivity": 8.92, "refractive_index_at_589_nm": 3.3, "refractive_index_at_589_nm_by_polarisation": {"across c": 3.45, "along c": 2.98}, "birefringence_at_long_wavelengths": 0.34, "birefringence_at_589_nm": 0.462, "abbe_number": null, "onset_of_direct_absorption_at_1_per_μm_eV": 1.46, "onset_above_band_gap_eV": 0.26, "onset_of_direct_absorption_at_10_per_μm_eV": 3.08, "direct_absorption_at_589_nm_per_μm": 0.53, "efficiency_of_an_ideal_solar_cell_0.5_μm_thick_by_direct_absorption_percent": 16.7}, "structure": {"cell": {"a": 3.886, "c": 11.332}, "sites": [["Ge", "2d", "1/3", "2/3", 0.0387], ["Si", "2d", "1/3", "2/3", 0.2509], ["Si", "2d", "1/3", "2/3", 0.6841], ["H", "2d", "1/3", "2/3", 0.5523]], "relaxed_in": "r²SCAN+rVV10", "starting_structure": "a calculated one, made by putting other elements into a structure from the Materials Project or the Crystallography Open Database and relaxing it with the learned potential PET-OMat"}, "ground_state": {"method": "r²SCAN+rVV10", "program": "dft", "energy_above_hull_meV_per_atom": 44, "magnetic_order": "none"}, "notes_on_the_results": {"notes": ["Every transition is moved up by 0.36 eV, which makes the least direct gap 1.33 eV, as in HSE06. The band gap in HSE06 is 1.20 eV, and without phonons nothing is absorbed between the two.", "The transition across r²SCAN+rVV10's least direct gap, at Γ, is allowed: its Kane energy 2|p|²/m is 1.19 eV, as a mean over polarisations (1.8 across c and 0.00 along c). That is summed over the 2 transitions within about 0.03 eV of the lowest.", "Some polarisation reaches 1 per μm at 1.41 eV, but from 1.80 to 2.44 eV none does, and only at 2.98 eV do they all. By axis, it is first reached at 1.41 eV across c and 2.98 eV along c. In between, the strongest absorption falls back to 0.73 per μm, at 2.20 eV.", "Up to 8 eV, the mean ε₂, smoothed by 0.1 eV, has peaks of 0.38 at 1.5 eV and 26 at 4.2 eV.", "Light of 589 nm lies above the direct gap, so the index there is the real part of a complex one, which we haven't tested and which can change fast with the wavelength. The mean index rises by 0.3518 from 656 to 486 nm, for an Abbe number of 6.5, which doesn't count, since the crystal absorbs at or near those wavelengths.", "Sunlight (AM1.5G) offers 39.8 mA/cm² above the band gap of 1.20 eV, of which a film 500 nm thick on a mirror, with no reflection at its front, absorbs 20.4 by direct transitions. With only the radiative loss of a perfect absorber with that gap, a film's efficiency would be 16.7%.", "Spin–orbit coupling, which is left out, narrows the band gap by 0.07 eV, and may move the onsets by as much.", "A weaker band lies below the main absorption, and the onset at 1 per μm may be either's.", "The remaining notes are on the crystal's structure and ground state.", "At its size, the gap in r²SCAN+rVV10 is typically 20 to 40% too narrow, by our tests, and can be under half the real one."]}, "run_times": {"this_property": ["HSE06 single point with band energies (8 atoms, 144 k-points, bands at 3 k-points): 22 s on 16 vCPUs (Intel Xeon).", "r²SCAN+rVV10 single point with independent-particle optics (8 atoms, 243 k-points, 53 bands, k·p interpolation between the k-points): 36 s on 4 vCPUs (Intel Xeon).", "r²SCAN+rVV10 single point with independent-particle optics (8 atoms, 243 k-points, 1 k-point for the optics, 12 empty bands): 18 s on 4 vCPUs (Intel Xeon).", "Together these used 9.5 vCPU-minutes."]}}